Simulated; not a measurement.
{"material": "amorphous Si₇₁Ba₂₉ oxide", "nominal_atomic_percent": {"Ba": 10.7, "O": 63.1, "Si": 26.2}, "how_its_cells_were_made": "The learned potential PET-MAD-S 1.6 cooled 6 melts of about 99 atoms (starting temperature 3900 to 4400 K) at 86 to 97 K/ps, with its pressure corrected to DFT's, to 45% of their starting temperature, and then to 300 K in a few ps. VASP, in r²SCAN+rVV10 without spin, then relaxed each glass's atoms and volume at 0 K. Springs kept the hot anions from pairing. So fast a quench leaves more disorder than a real glass has, and the composition may really crystallise or unmix.", "cells": 6, "density": {"method": "The volume that VASP's r²SCAN+rVV10 gave after the learned potential's quench.", "known_error": "It was 4% from the measured density (root mean square) in 45 oxide glasses and dense films.", "g_per_cm3": 3.46}, "thermal_conductivity": {"method": "Calculated by the harmonic theory of Allen and Feldman, in r²SCAN+rVV10 without spin, by our plane-wave PAW DFT code. That relaxed each cell's atoms again at its volume, to 0.003 eV/Å, and found its force constants by perturbation theory, at 500 eV and Γ. They were interpolated to 4×4×4 wavevectors, with the long-ranged forces of the Born charges. A mode's diffusivity sums its couplings to the others by the heat flux, and we gave that sum's delta function a Gaussian's standard deviation of 1.3 to 1.4 meV, which is four spacings of the lower half of the modes. The modes have Bose–Einstein statistics, and the structure is frozen at every temperature. Anharmonicity, the long free paths of sound waves, any electrons' heat and a film's interfaces are left out.", "known_error": "It usually reads low, and it failed its check on films. For about 55 bulk oxide glasses at room temperature, it gave a median 0.8 of the measured value, and 0.65 to 1.1 for eight in ten. About a quarter of those were measured as diffusivities, which we multiplied by our own heat capacities. For 19 oxide and nitride films the median was 0.8 too, but that range was 0.5 to 1.6, and it predicted the changes between one laboratory's films no better than assuming none. In–Zn and In–Ga–Zn oxides read 0.45 to 0.75, and no oxide of Hf or Zr could be checked. Other temperatures are nearly unchecked, and the cold values can be much lower still, as Si₃N₄'s was at 100 K.", "numerical_tests": "In tests on three to fourteen oxide cells each, other k-points, a higher cutoff or HSE06 moved the value at 300 K by under 2%. Twice the atoms moved Al₂O₃'s by 2%, and SiO₂'s by −1 ± 8%. VASP's force constants, with our own sum, agreed within 3% in two cells.", "cautions": ["Some of these results are doubtful; see the notes after them."], "at_300_k_w_per_m_k": 0.598, "its_standard_error_over_the_cells": 0.01, "by_cell_at_300_k_w_per_m_k": {"1": 0.585, "2": 0.565, "3": 0.608, "4": 0.61, "5": 0.578, "6": 0.643}, "thermal_diffusivity_at_300_k_mm2_per_s": 0.341, "by_temperature_w_per_m_k": {"100 K": 0.328, "150 K": 0.43, "200 K": 0.503, "250 K": 0.557, "300 K": 0.598, "400 K": 0.656, "500 K": 0.693, "600 K": 0.718}, "notes_on_the_results": {"cautions": ["In cells 2 and 3, some interpolated modes away from Γ are imaginary, and are left out."]}}, "minimum_thermal_conductivity": {"method": "Cahill and Pohl's formula, for comparison, with the speeds of sound from Voigt's averages of VASP's r²SCAN+rVV10 elastic constants. For those a learned potential proposed how the ions follow a strain.", "known_error": "For about 75 oxides and nitrides, the value at 300 K was a median 1.0 times the measured one, and 0.7 to 1.6 for eight in ten. Such cells' Young's moduli average about a fifth under the measured ones, so the speeds are probably a tenth low.", "longitudinal_and_transverse_speeds_km_per_s": [4.51, 2.47], "at_300_k_w_per_m_k": 0.78, "at_high_temperature_w_per_m_k": 0.85}, "thermodynamics": {"method": "Our harmonic sums over the same r²SCAN+rVV10 modes of our DFT code, at constant volume.", "known_error": "They weren't checked against measurements. They leave out anharmonicity, expansion, the glass transition and the configurational entropy.", "heat_capacity_j_per_g_k": {"100 K": 0.224, "150 K": 0.318, "200 K": 0.394, "250 K": 0.455, "300 K": 0.506, "400 K": 0.583, "500 K": 0.634, "600 K": 0.669}, "vibrational_entropy_at_300_k_j_per_k_and_mole_of_atoms": 18.5, "zero_point_energy_mev_per_atom": 90.1}, "vibrations": {"method": "Our sums over the same harmonic r²SCAN+rVV10 modes and Allen–Feldman diffusivities of our DFT code, with the cells pooled. A participation ratio is 1 where all atoms share a mode's energy equally.", "known_error": "They weren't checked against measurements. In four cells of various glasses, VASP's wavenumbers agreed within about 5 cm⁻¹ (root mean square). So small a cell describes the lowest band poorly, and overstates a localised mode's participation ratio.", "columns": ["per cent of the modes", "their mean diffusivity in mm²/s", "per cent of the conductivity at 300 K", "their mean participation ratio at Γ", "per cent of the infrared intensity at Γ, by the Born charges of every cell"], "by_wavenumber_per_cm": {"0 to 100": [12.2, 0.52, 28.3, 0.18, 1.1], "100 to 200": [14.8, 0.384, 24.5, 0.4, 3.3], "200 to 300": [11.4, 0.326, 14.8, 0.41, 2.3], "300 to 400": [11.6, 0.304, 12.5, 0.41, 4.4], "400 to 500": [12.0, 0.297, 11.1, 0.44, 11.5], "500 to 600": [4.8, 0.157, 2.0, 0.31, 2.6], "600 to 700": [4.4, 0.21, 1.9, 0.31, 3.1], "700 to 800": [6.3, 0.178, 1.9, 0.24, 6.0], "800 to 900": [2.0, 0.07, 0.2, 0.12, 3.5], "900 to 1000": [6.0, 0.101, 0.6, 0.13, 25.7], "1000 to 1100": [9.7, 0.216, 1.6, 0.22, 27.0], "1100 to 1200": [4.2, 0.216, 0.5, 0.13, 8.7], "1200 to 1300": [0.4, 0.131, 0.0, 0.04, 0.8]}}, "dielectric_response": {"method": "Perturbation theory in r²SCAN+rVV10 by our DFT code, on a shifted 2×2×2 mesh, with the ions' part from the harmonic modes at Γ. One soft mode can dominate that part in a cell, so these are medians over every cell.", "known_error": "These weren't themselves checked against measurements. In 356 oxide cells both constants were a median 2% above those of a method in VASP, whose static constant erred by about 25% against measured oxides. That one was 1.6 to 1.8 times too high for five of nine films with much La or Zr, and only 0.4 to 0.6 of the four highest measured constants, those of Nb₂O₅, SrTa₂O₆, LaLuO₃ and a bismuth borate.", "electronic_dielectric_constant": 2.55, "static_dielectric_constant": 8.12, "mean_born_charges_e": {"Ba": 2.6, "O": -1.75, "Si": 3.15}}, "run_times": ["r²SCAN+rVV10 relaxation, perturbation theory with a field and Allen–Feldman sums in our DFT code, 6 runs (98 to 100 atoms): 408 to 523 s each on 16 vCPUs (AMD EPYC)."]}